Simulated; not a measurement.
{"formula": "K4VBr6", "space_group": "R-3c", "property": "effective masses", "method": {"name": "r²SCAN+U+rVV10 without spin–orbit coupling or phonons, as the bare bands' conductivity masses, averaged over each edge's carriers at 300 K", "program": "The DFT code and BoltzTraP2 26.3.1"}, "notes": ["A carrier's mass is the harmonic mean over directions.", "The distance to the next band is the least at one k-point, among the states within 0.1 eV of the edge.", "The moments are held in their order, which a real crystal may have lost at 300 K. Another order, even of nearly the same energy, can halve or double a heavy mass.", "Values are capped at 50 mₑ. A heavier mass is only rough, and the interpolation's noise can make it far too light.", "These masses can depend strongly on the U, and with the same U two codes differed by a quarter in one of our tests. Real carriers in such a crystal may hop as small polarons, which are left out.", "Coordinates of k are in the reciprocal axes of the conventional cell.", "The remaining notes are on the crystal's structure and ground state.", "In our tests on five chlorides and bromides, the gap in r²SCAN with a U was up to 1.5 eV too narrow.", "r²SCAN+U+rVV10 can choose the wrong magnetic order, or give one to a crystal that really has none."], "caution": "Some of these results are doubtful; see the notes after them.", "structure": {"cell": {"a": 12.45, "c": 15.421}, "sites": [["K", "6a", 0, 0, 0.25], ["K", "18e", 0.3789, 0, 0.25], ["V", "6b", 0, 0, 0], ["Br", "36f", 0.0325, 0.1902, 0.3997]], "relaxed_in": "r²SCAN+U+rVV10 (U = 1 eV on V)", "starting_structure": "a guess, made by putting other elements into another crystal's structure, and relaxing or resizing it with learned potentials"}, "values": {"electron_mass_mₑ": 9.1, "electron_masses_by_direction_mₑ": {"in the ab plane": 9.2, "along c": 8.9}, "electron_density_of_states_mass_mₑ": 12, "effective_density_of_conduction_states_at_300_K_per_cm3": 9.9e+20, "conduction_bottom_at": "Γ", "distance_to_the_next_conduction_band_of_its_spin_eV": 0.0, "hole_mass_mₑ": "over 50", "hole_masses_by_direction_mₑ": {"in the ab plane": "over 50", "along c": "over 50"}, "hole_density_of_states_mass_mₑ": 25, "effective_density_of_valence_states_at_300_K_per_cm3": 3.2e+21, "valence_top_at": "zone-boundary point k = (0, 0.5, 1)", "distance_to_the_next_valence_band_of_its_spin_eV": 0.0}, "ground_state": {"method": "r²SCAN+U+rVV10", "program": "dft", "energy_above_hull_meV_per_atom": 0, "magnetic_order": "antiferromagnetic", "kind_of_order_is_decided_in_this_method": false}, "notes_on_the_results": {"notes": ["Two bands of one spin meet at the conduction bottom, to within 5 meV.", "Holes, whose edge lies at the zone-boundary point k = (0, 0.5, 1): 74 mₑ in the ab plane and 66 along c, with a harmonic mean of 71. Their density-of-states mass, with all bands and valleys, is 25.4 mₑ. At the edge's own wavevector, the next band of its spin lies 0.04 eV lower. Among the states within 0.1 eV of the edge, that vertical distance falls to zero.", "The remaining notes are on the crystal's structure and ground state.", "The magnetic order is undecided, since the lowest states are too close to rank with confidence. The spins lie 7.6 Å or more apart and hardly couple, so they would be paramagnetic at all but the lowest temperatures.", "The gap depends on the order: in r²SCAN+U+rVV10 and on the same k-points, another state, with a net moment of 3.0 μB per formula unit, has a gap that is 0.09 eV narrower."], "on_the_method": {"known_error": "We have no test on magnets or on bands as narrow as its electrons' and holes', whose masses depend strongly on the functional and the U, and whose real carriers often hop as small polarons."}}, "run_times": {"this_property": ["r²SCAN+U+rVV10 single point with band energies, 5 runs (22 atoms, 54 k-points, spin-polarised): from 15 s (bands at 27 k-points) to 4.5 min (bands at 320 k-points) on 16 vCPUs, summing to 9.0 min.", "BoltzTraP2, band interpolation and Boltzmann transport (22 atoms, 12 bands, 169 irreducible k-points): 3 s on 4 vCPUs (Intel Xeon).", "Together these used 2.4 vCPU-hours."]}}